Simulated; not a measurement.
{"capacitor": "A film of wurtzite AlN (0001), 8 cation planes thick, at the polar bulk's lattice, between Ag(111) electrodes", "model": "It's a periodic stack at 0 K, which starts as one domain with abrupt, coherent interfaces, though the search may move their outermost anions. One slab of the electrode joins the film's top to the next image's bottom, which shorts the capacitor. The cell's area is 58.3 Å², each plane has 7 of the film's cations, and the electrodes are strained onto it. Unless a change is named, the film starts stoichiometric, in whole bilayers. Polarisation is counted from the flat, layered form's, so it points to the metal-polar face.", "method": "Plane-wave PAW DFT in VASP 6.6.1 at 520 eV, with 4 irreducible k-points, Gaussian smearing of 0.15 eV and no spin. For each face the learned potential PET-MAD proposed structures, from a basin-hopping search of the registry and the outermost atoms' places, at one orientation of the electrode. The whole stack's atoms and its third cell vector were then relaxed in r²SCAN+rVV10, with PET-MAD proposing the steps. Every other method is a single point on that structure. A barrier is the distance from the Fermi level to the film's band edge, extrapolated to its outermost cations along the straight line of the electrostatic potential at its middle's atoms, whose slope is the field. In a polar (001) fluorite that line is fitted with a tail from each face, which falls to 31% a plane, so its field is the one that the middle would have without the faces' distortions. r²SCAN+rVV10's edges are those of a crystal that repeats the film's middle, on a Γ-centred mesh and without spin–orbit coupling. Each other method's edges are those, moved by its difference from r²SCAN+rVV10 in the bulk. r²SCAN+rVV10, PBEsol, LDA and RPBE, whose gaps are too small, are each self-consistent in the whole stack, as is TASK, whose gap is wider. The values with HSE06's edges keep r²SCAN+rVV10's potential and Fermi level in the stack. The polarisation is the Berry phase of the crystal that repeats the middle, and the displacement field adds the electrons' response to the film's field, by PBEsol's optical permittivity. A layer's offset is null where it lacks a fifth or more of the bulk's anions. A contact is a pair within 1.2 times the sum of its covalent radii, and isn't a bond where anions lie between two metals.", "known_errors": "These ideal interfaces miss our marks against measured ones, which are rough, oxidised and full of defects. Our 52 barriers with HSE06's edges are a mean of 0.6 eV (28%) off, counting three that we couldn't calculate as wholly wrong, and their changes between electrodes 0.47 eV (94%), with 71% of signs right. In GaN the Fermi level always came out too near the valence band, by up to 1.2 eV. In our own tests, HSE06 in the whole stack differed from its edges alone by a mean of 0.15 eV, and by up to 0.7 (25%). An electrode twice as thick moved two stacks' barriers by up to 0.07 eV (3%), and Quantum ESPRESSO matched VASP's PBEsol barriers to a mean of 0.01 eV (under 1%). The barriers' changes on switching also miss our mark. Eight are a mean of 0.7 eV (130%) from measured ones, which is worse than guessing no change. SrRuO₃'s screening length on BaTiO₃ is 2.1 and 3.4 times two measured ones. An electrode twice as thick moved two stacks' changes by 0.05 eV (14 and 10%). Faces of nearly the same energy can have very different barriers, and the search can miss a lower one. Between HfO₂, Hf₀.₅Zr₀.₅O₂ and ZrO₂ on one electrode, beyond the usual shift between those films, 30% of the barriers differed by over 0.25 eV (14% of their mean), and the worst by 2.5 eV, which can reverse the change on switching. So such a difference may come from the face that was found, and not from the film or electrode.", "numerical_checks": "The relaxation took 6 DFT points, and left a largest force of 0.025 eV/Å. A single point with spin ended with no moment over 0.05 µB. A finer k-mesh moves PBEsol's barriers by up to 0.027 eV (0.6% of its gap), and the voltage across the film from -1.168 to -1.159 V (by 1%).", "doubts": ["The electrode is strained by up to 5.3%."], "the_film's_bulk": {"lattice": "stress-free", "atoms_in_its_cell": 4, "that_cell's_r²SCAN+rVV10_edges_A": [3.101, 3.101, 4.968], "angles_deg": [90.0, 90.0, 120.0], "gaps_eV": {"r²SCAN+rVV10": 4.93, "PBEsol": 4.22, "LDA": 4.32, "RPBE": 4.34, "TASK": 6.01, "HSE06": 5.67}, "the_polar_phase's_r²SCAN+rVV10_polarisation_across_the_film_uC_per_cm2": 135.2, "its_PBEsol_optical_permittivity": 4.7}, "the_electrodes": {"crystal": "fcc Ag", "face": "Ag(111)", "r²SCAN+rVV10_bulk_a_b_c_A": [4.084, 4.084, 4.084], "principal_strains_to_fit_the_film_percent": [-5.3, -5.3], "atomic_planes": 5, "atoms_in_its_first_plane": {"Ag": 9}}, "on_switching": {"about": "The downward state is the upward one inverted. Each polarity has its own lowest interfaces, so these include any change in their bonding or registry, which a real electrode may not follow. The effective screening length is ε₀ times the barrier's change over the displacement field's, and is negative where that bonding outweighs the imperfect screening.", "either_electrode": {"electron_barrier_with_the_polarisation_pointing_away_less_towards_it_eV": {"r²SCAN+rVV10": 1.28, "PBEsol": 1.17, "LDA": 1.18, "RPBE": 1.19, "TASK": 1.47, "the_methods_agree_in_sign": "yes", "PBEsol_on_a_finer_k-mesh": 1.16}, "r²SCAN+rVV10_effective_screening_length_A": 0.044}}, "polarised_upwards": {"outcome": "It stays polar, with 97% of the bulk's polarisation across its middle.", "between_the_outermost_cation_planes_A": 17.37, "barriers_at_the_bottom_and_top_eV": {"HSE06's edges on r²SCAN+rVV10's line-up": {"for_electrons": [3.93, 2.65], "for_holes": [1.71, 2.99]}, "r²SCAN+rVV10": {"for_electrons": [3.84, 2.55], "for_holes": [1.06, 2.34]}, "PBEsol": {"for_electrons": [3.28, 2.11], "for_holes": [0.91, 2.08]}, "LDA": {"for_electrons": [3.38, 2.2], "for_holes": [0.91, 2.09]}, "RPBE": {"for_electrons": [3.37, 2.18], "for_holes": [0.94, 2.13]}, "TASK": {"for_electrons": [4.77, 3.29], "for_holes": [1.21, 2.69]}, "PBEsol_on_a_finer_k-mesh": {"for_electrons": [3.3, 2.14], "for_holes": [0.89, 2.05]}}, "upward_field_in_the_film_MV_per_cm": {"r²SCAN+rVV10": -7.4, "PBEsol": -6.7, "LDA": -6.8, "RPBE": -6.9, "TASK": -8.5}, "r²SCAN+rVV10_in_the_middle": {"upward_polarisation_of_its_structure_at_no_field_uC_per_cm2": 131.5, "upward_displacement_field_uC_per_cm2": 128.4, "strain_across_the_film_percent": -0.4}, "r²SCAN+rVV10_cation_planes_from_the_bottom": {"height_A": [0.0, 2.48, 4.95, 7.43, 9.9, 12.37, 14.85, 17.37], "cations'_offset_above_their_layer's_anions_A": [0.54, 0.56, 0.57, 0.57, 0.57, 0.57, 0.57, 0.6], "that_offset_in_the_bulk_A": [0.59, 0.59, 0.59, 0.59, 0.59, 0.59, 0.59, 0.59], "states_at_the_Fermi_level_per_eV_and_cation": [0.0017, 0.0006, 6e-05, 8.1e-06, 5.5e-05, 0.00035, 0.0032, 0.025], "cations'_mean_Bader_charge_e": [2.39, 2.4, 2.4, 2.4, 2.4, 2.4, 2.4, 2.26]}, "r²SCAN+rVV10_interfaces": {"bottom": {"outermost_cations_to_the_electrode's_first_plane_A": 2.7, "that_plane's_buckling_A": 0.16, "outermost_non-metals'_heights_beyond_those_cations_A": {"N": [0.52, 0.52, 0.53, 0.55, 0.55, 0.56, 0.58]}, "contacts_from_the_film_to_the_electrode": [{"pair": "N–Ag", "per_nm2": 15.4, "shortest_and_mean_A": [2.24, 2.42]}, {"pair": "Al–Ag", "per_nm2": 17.2, "shortest_and_mean_A": [2.81, 2.96]}], "Bader_charge_of_the_electrode's_nearer_half_e_per_nm2": 2.84, "outermost_non-metals'_mean_Bader_charges_e": {"N": -2.09}, "search": "Of 192 structures relaxed on PET-MAD, no other was distinct and low enough to try in DFT."}, "top": {"outermost_cations_to_the_electrode's_first_plane_A": 2.49, "that_plane's_buckling_A": 0.17, "outermost_non-metals'_heights_beyond_those_cations_A": {"N": [-0.61, -0.61, -0.61, -0.61, -0.6, -0.6, -0.6]}, "contacts_from_the_film_to_the_electrode": [{"pair": "Al–Ag", "per_nm2": 20.6, "shortest_and_mean_A": [2.66, 2.79]}], "Bader_charge_of_the_electrode's_nearer_half_e_per_nm2": -4.84, "outermost_non-metals'_mean_Bader_charges_e": {"N": -2.4}, "search": "Of 192 structures relaxed on PET-MAD, no other was distinct and low enough to try in DFT."}}, "r²SCAN+rVV10_structure": {"formula": "N56Al56Ag45", "cell_A": [[-1.55, 8.056, 0.0], [-7.752, 2.685, 0.0], [-2.662, -0.173, 32.459]], "only_these_atoms_are_printed": "those from 0.7 Å inside the outermost cations' planes to 3.7 Å outside", "atoms_x_y_z_A": "Ag -5.16 2.88 -2.77; Ag -5.57 5.58 -2.75; Ag -8.15 6.44 -2.72; Ag -3.02 4.56 -2.72; Ag -8.77 9.12 -2.71; Ag -6.15 8.29 -2.70; Ag -7.68 3.78 -2.66; Ag -2.51 1.94 -2.63; Ag -3.56 7.31 -2.62; N -6.19 3.68 -0.58; N -4.63 6.37 -0.56; N -1.54 1.00 -0.55; N -3.08 3.69 -0.55; N -6.18 9.05 -0.53; N -7.74 6.37 -0.52; N -1.53 6.37 -0.52; Al -4.63 2.79 -0.01; Al -6.19 5.47 -0.01; Al -7.73 2.79 0.00; Al -1.53 2.80 0.00; Al -3.08 5.48 0.00; Al -4.64 8.16 0.00; Al -7.74 8.16 0.01; N -4.63 2.79 16.76; N -7.74 2.79 16.76; N -1.54 2.79 16.76; N -3.08 5.47 16.76; N -6.18 5.47 16.77; N -7.74 8.16 16.77; N -4.64 8.16 16.77; Al -4.62 6.37 17.35; Al -7.74 6.36 17.36; Al -6.20 9.06 17.36; Al -6.18 3.68 17.37; Al -1.53 1.00 17.37; Al -1.54 6.37 17.37; Al -3.08 3.69 17.38; Ag -2.53 5.16 19.78; Ag -2.01 2.48 19.79; Ag -4.60 3.37 19.79; Ag -8.20 9.65 19.82; Ag -3.05 7.83 19.83; Ag -7.20 4.28 19.84; Ag -7.70 6.97 19.95; Ag -5.61 8.74 19.95; Ag -5.13 6.05 19.95"}}, "notes_on_the_results": {"doubts": ["In this stack, the bottom electrode's plane 1, counted from the film, slid over the next by 1.6 Å, out of its crystal's stacking."]}, "run_times": ["r²SCAN+rVV10 relaxation of the film's bulk crystal in VASP (4 atoms): 126 s on 32 vCPUs (AMD EPYC).", "r²SCAN+rVV10, PBEsol, LDA, RPBE, TASK band edges of the film's bulk crystal in VASP (4 atoms): 22 s on 32 vCPUs (AMD EPYC).", "HSE06 band edges of the film's bulk crystal in VASP (4 atoms): 49 s on 32 vCPUs (AMD EPYC).", "r²SCAN+rVV10 Berry phases and PBEsol optical permittivity of the film's bulk crystal in VASP (4 atoms): 206 s on 32 vCPUs (Intel Xeon).", "r²SCAN+rVV10 relaxation of an electrode's bulk crystal in VASP (4 atoms): 285 s on 16 vCPUs (AMD EPYC).", "search for an interface's structure with the learned potential PET-MAD, 2 runs (101 atoms): 329 to 348 s each on 32 vCPUs (AMD EPYC, Intel Xeon).", "first relaxation of a capacitor with the learned potential PET-MAD (157 atoms): 23 s on 8 vCPUs (AMD EPYC).", "r²SCAN+rVV10 relaxation of a capacitor in VASP, with steps from PET-MAD (157 atoms): 4,264 s on 32 vCPUs (AMD EPYC).", "r²SCAN+rVV10 single point of a capacitor in VASP, with Bader charges by critic2 (157 atoms): 1,114 s on 32 vCPUs (AMD EPYC).", "PBEsol, LDA, RPBE single points of a capacitor in VASP (157 atoms): 1,432 s on 32 vCPUs (AMD EPYC).", "PBEsol single point of a capacitor in VASP (157 atoms): 1,220 s on 32 vCPUs (AMD EPYC).", "r²SCAN+rVV10 single point of a capacitor with spin in VASP (157 atoms): 1,520 s on 32 vCPUs (AMD EPYC).", "TASK single point of a capacitor in VASP (157 atoms): 772 s on 32 vCPUs (AMD EPYC).", "r²SCAN+rVV10 band edges and Berry phase of a crystal that repeats the film's middle in VASP (4 atoms): 40 s on 32 vCPUs (Intel Xeon)."]}